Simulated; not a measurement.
{"formula": "HfTi4Ni", "space_group": "P4/mmm", "property": "electric field gradients and quadrupole couplings", "method": {"name": "r²SCAN", "program": "our DFT code", "known_error": "In our tests on 74 crystals, 83 quadrupole couplings of various elements lay typically 10% from the measured ones, and within 25% four times in five, though small ones can be far off."}, "notes": ["The gradients are for atoms at rest. Vzz is the tensor's principal value of largest size. A coupling is the size of eQVzz/h, for the isotope's tabulated quadrupole moment Q (Stone, IAEA, INDC(NDS)-0833, 2021). A site's number counts its element's sites in the structure's order.", "Spin–orbit coupling is left out, which can move the gradients at and beside Hf. In our tests it moved some heavy elements' by next to nothing, and Bi's in Bi₂Se₃ by over half.", "The gradient at Ni is less sure than the known error says. In our repeats of gradients over 0.3 × 10²¹ V/m² that passed our other checks, our DFT code's and VASP's sizes differed by over a quarter at 17 of 48 sites of Ni and 12 of 44 of Ir, against 4% of all others."], "caution": "Some of these results are doubtful; see the notes after them.", "values": {"sites": {"Hf": {"Vzz_1e21_V_per_m2": -8.28, "asymmetry": 0.0, "isotope": "177Hf", "quadrupole_coupling_size_MHz": 675, "highest_NQR_line_MHz": 145}, "Ti1": {"Vzz_1e21_V_per_m2": 1.11, "asymmetry": 0.0, "Vzz_axis": "along c", "isotope": "49Ti", "quadrupole_coupling_size_MHz": 6.66, "highest_NQR_line_MHz": 1.43}, "Ti2": {"Vzz_1e21_V_per_m2": 0.24, "asymmetry": 0.0, "Vzz_axis": "along c", "isotope": "49Ti", "quadrupole_coupling_size_MHz": 1.43, "highest_NQR_line_MHz": 0.307}, "Ni": {"Vzz_1e21_V_per_m2": -2.41, "asymmetry": 0.0, "isotope": "61Ni", "quadrupole_coupling_size_MHz": 9.44, "highest_NQR_line_MHz": 4.72}}}, "structure": {"cell": {"a": 2.982, "c": 11.273}, "sites": [["Hf", "1a", 0, 0, 0], ["Ti", "2g", 0, 0, 0.3646], ["Ti", "2h", 0.5, 0.5, 0.1982], ["Ni", "1d", 0.5, 0.5, 0.5]], "relaxed_in": "r²SCAN", "starting_structure": "a calculated one from the Alexandria database"}, "ground_state": {"method": "r²SCAN", "program": "our DFT code", "energy_above_hull_meV_per_atom": 83, "magnetic_order": "none"}, "notes_on_the_results": {"notes": ["At Ti2, a coarser mesh of k-points changes the gradient by 13%.", "At Hf and Ni, a coarser mesh of k-points may change the gradient by up to a quarter, or by 0.04 × 10²¹ V/m² where it is small."]}, "run_times": {"this_property": ["Our DFT code, r²SCAN single point with electric field gradients (6 atoms, 3,920 k-points): 21 s on 16 vCPUs (Intel Xeon).", "Our DFT code, r²SCAN single point with electric field gradients (6 atoms, 1,800 k-points): 49 s on 4 vCPUs (Intel Xeon).", "Together these used 8.9 vCPU-minutes."]}}